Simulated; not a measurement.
{"formula": "CaPd2Zn4", "space_group": "P4_2/mnm", "property": "electric field gradients and quadrupole couplings", "method": {"name": "r²SCAN", "program": "our DFT code", "known_error": "In our tests on 74 crystals, 83 quadrupole couplings of various elements lay typically 10% from the measured ones, and within 25% four times in five, though small ones can be far off."}, "notes": ["The gradients are for atoms at rest. Vzz is the tensor's principal value of largest size. A coupling is the size of eQVzz/h, for the isotope's tabulated quadrupole moment Q (Stone, IAEA, INDC(NDS)-0833, 2021).", "The gradient at Pd is what is left of large parts that cancel. In our repeats of gradients over 0.3 × 10²¹ V/m² that passed our other checks, our DFT code's and VASP's sizes differed by over a quarter at 3 of 36 sites of Pd and 12 of 55 of Pt."], "caution": "Some of these results are doubtful; see the notes after them.", "values": {"sites": {"Ca": {"Vzz_1e21_V_per_m2": 1.75, "asymmetry": 0.75, "isotope": "43Ca", "quadrupole_coupling_size_MHz": 1.73, "highest_NQR_line_MHz": 0.348}, "Pd": {"Vzz_1e21_V_per_m2": 11.6, "asymmetry": 0.18, "isotope": "105Pd", "quadrupole_coupling_size_MHz": 186, "highest_NQR_line_MHz": 55.3}, "Zn": {"Vzz_1e21_V_per_m2": 4.57, "asymmetry": 0.18, "Vzz_axis": "at right angles to c", "isotope": "67Zn", "quadrupole_coupling_size_MHz": 13.5, "highest_NQR_line_MHz": 4.02}}}, "structure": {"cell": {"a": 7.46, "c": 4.226}, "sites": [["Ca", "2a", 0, 0, 0], ["Pd", "4f", 0.2753, 0.2753, 0], ["Zn", "8i", 0.1431, 0.5974, 0]], "relaxed_in": "r²SCAN", "starting_structure": "a calculated one from the Alexandria database"}, "ground_state": {"method": "r²SCAN", "program": "our DFT code", "energy_above_hull_meV_per_atom": 17, "magnetic_order": "none"}, "notes_on_the_results": {"notes": ["At Ca and Pd, a coarser mesh of k-points may change the gradient by up to a quarter, or by 0.04 × 10²¹ V/m² where it is small."]}, "run_times": {"this_property": ["Our DFT code, r²SCAN single point with electric field gradients (14 atoms, 784 k-points): 15 s on 16 vCPUs (AMD EPYC).", "Our DFT code, r²SCAN single point with electric field gradients (14 atoms, 384 k-points): 19 s on 4 vCPUs (AMD EPYC).", "Together these used 5.3 vCPU-minutes."]}}